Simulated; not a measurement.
{"formula": "YVO4", "space_group": "I4_1/amd", "property": "the electronic and static permittivities, Born charges and optical vibrations at Γ", "method": {"name": "the dielectric response, starting from the crystal as relaxed in PBE+U (U = 2.4 eV on V)", "program": "our DFT code", "run_in": "PBE+U", "as_run": ["Our DFT code calculated the response to a field and the vibrations at Γ by perturbation theory in PBE+U, for the relaxed crystal."], "by_quantity": ["birefringence: PBE+U, of the electrons alone, at long wavelengths; in size", "refractive index: PBE+U, of the electrons alone, at long wavelengths"], "in_general": "Perturbation theory gives the electronic permittivity and, except in most magnets, the Born charges. Where it can't take the ground state's functional, another stands in. Harmonic vibrations give the ions' part. Against measurements, r²SCAN's electronic permittivity was typically 5% off (HSE06's 2%), at worst 31% high or 66% low, and the top frequency 3%. Across 120 crystals, r²SCAN's static permittivity was typically 4% off below 20, and 21% above. Our DFT code gives the electrons' response and force constants. A repeat uses VASP. Our own scripts take slopes where runs give only forces or Berry phases, impose symmetry and sum rules, find the modes, and apply Gonze and Lee's formulas."}, "notes": ["Our DFT code calculated the response to a field and the vibrations at Γ by perturbation theory in PBE+U, for the relaxed crystal."], "structure": {"origin_choice": 2, "cell": {"a": 7.189, "c": 6.322}, "sites": [["Y", "4a", 0, 0.75, 0.125], ["V", "4b", 0, 0.25, 0.375], ["O", "16h", 0, 0.066, 0.2008]], "relaxed_in": "PBE+U (U = 2.4 eV on V)", "starting_structure": "a measured one from the Crystallography Open Database"}, "values": {"electronic_permittivity": 4.2, "static_permittivity": 12.6, "refractive_index": 2.05, "birefringence": 0.209, "lowest_optical_vibration_at_Γ_in_cm⁻¹": 100, "highest_vibration_at_Γ_without_the_longitudinal_shift_in_cm⁻¹": 876, "highest_vibration_at_Γ_with_the_longitudinal_shift_in_cm⁻¹": 928}, "notes_on_the_results": {"notes": ["Electronic permittivity ε∞, with the ions held: 3.91 in the plane of a and b and 4.78 along c, with a mean of 4.20. Well below the gap and above the vibrations, the mean gives a refractive index of 2.050, and the birefringence is 0.209, with the higher index for a field along c.", "Born charges in e, as means over directions: Y +4.42, V +3.79 (principal values +3.33, +3.33 and +4.71), O −2.05 (principal values −3.89, −1.48 and −0.79).", "Static permittivity, with the ions free and the cell held: 10.4 in the plane of a and b and 17.0 along c, with a mean of 12.6. Of the 8.43 that the ions add to the mean, 3.53 comes from the vibration at 214 cm⁻¹ (kinetic energy 51% Y and 43% O), 2.43 from that at 186 cm⁻¹ (42% Y, 34% O and 24% V) and 0.99 from that at 759 cm⁻¹ (67% O and 33% V). The polar vibrations' mean frequency, weighted by what each adds and taken over inverse squares, is 225 cm⁻¹.", "Optical vibrations at Γ, without the longitudinal shift, run from 100 to 876 cm⁻¹, and number 33. The lowest one's kinetic energy is 100% O, and the highest one's 100% O. With the field that a long polar wave brings, the highest frequency in any direction is 928 cm⁻¹, and that vibration's kinetic energy is 66% O and 34% V."]}, "run_times": {"this_calculation": ["Our DFT code, PBE+U DFPT Γ-point phonons, permittivity and Born charges with their ground state (12 atoms, 5×5×5 k-mesh, 6×6×6 k-mesh for the field's response in a reduced basis): 92 s on 16 vCPUs (Intel Xeon)."]}}